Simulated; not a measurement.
{"material": "CaPd2Si2", "space_group": "I4/mmm (139)", "method": "Plane-wave PAW DFT in our DFT code, on a perfect, fully ordered crystal, which may really be disordered, or stable only at another pressure or temperature. The main method, r²SCAN, relaxed it at 0 K within its space group, and searched its primitive cell for a lower electronic or magnetic state. Its Fermi surface is in r²SCAN, PBEsol, LAK (the meta-GGA of Lebeda, Aschebrock and Kümmel), HSE06 and r²SCAN with spin–orbit coupling, all from that structure and any moments, with no further search. Spin–orbit coupling is left out unless it's named. The interpolated bands were cut into sheets at a row of energies, for a thermal mean at 295 K, and Chambers's formula was summed over the electrons' semiclassical orbits on them, without magnetic breakdown. Except in any section on phonons, the scattering isn't calculated. Every state is assumed to have either the same mean free path λ or the same relaxation time, whose size then cancels from the weak-field Hall coefficient. In r²SCAN with spin–orbit coupling the sheets are the program's coarser ones, since the run with the usual ones failed. The Hall tensors for assumed scattering in r²SCAN with spin–orbit coupling, at 295 K, and any bands' parts of them, come instead from further runs, in which our own code summed the weak-field limit of Chambers's formula over the sheets' triangles, with no orbits. Those sheets were cut at the usual accuracy, though in r²SCAN with spin–orbit coupling without the program's optional refinement.", "definitions": "The Hall tensor R is that of E = (R B) × J, and is negative for electrons. Its mean is a third of its trace. The Hall density is 1/|eR|, from that mean, and counts the carriers only for a single round pocket. ρλ is the resistivity times an equal path, and its mean is that of the mean conductivity. The Hall mobility is the size of the mean R over the mean resistivity, so in an anisotropic metal it mixes directions. It's left out where the anisotropy is extreme, or puts it above the mobility for every choice of axes. The ballistic conductance is per area of the named plane. x lies along a, y in the plane of a and b, and z at right angles to both.", "tests": "Our tests, as shares of a Hall tensor's largest component (or of 0.5e-10 m³/C, if that is more), for assumed scattering: in the main method, finer meshes and sheets moved about 4,000 metals' tensors at 0 K by a median 0.3%, about one in 100 by over 10%, and the worst by 56%. Our own sum over the triangles stands in for the orbits where the usual sheets failed, where ρλ differs over tenfold between directions, or where the tensors at 0 and 295 K lie very far apart. In PBEsol, VASP with BoltzTraP2 repeated 131 cells of up to 8 atoms within a median 2.5% for equal paths and 5% for equal times, though a tenth were over about 20% off, and the worst 73%. The finer settings moved the mean transverse magnetoresistance at 100 T nm by a median 0.3% of itself and up to 20%, where it's over 0.001%. HSE06's k-mesh is twice as coarse as the others', and neither it nor the phonons' meshes were tested.", "lab_check": "Our Hall coefficients missed their lab check, which was fixed beforehand for equal paths. In 15 nonmagnetic compounds at room temperature, two of them silicides and none an aluminide, the main method's differed from the measured ones by a median 59%, with one sign wrong, and 5 of 14 elements' signs were wrong too. For equal times the compounds' differed by 57%, with no sign wrong. With the phonons' own scattering they differed by 39%, with no sign wrong, in the 14 that gave a value. Most of the measurements are of films or were read off figures, and three doubtful ones were left out. Other studies of three of our worst misses, which we looked for only afterwards, differ from those used by up to tenfold and lie nearer to ours, so these figures may overstate our errors up to twofold.", "series": ["Crystals in I4/mmm with 2 Pd, 2 Si and 1 X in the primitive cell: Hall coefficients", "Crystals in I4/mmm with 1 Ca, 2 Si and 2 X in the primitive cell: Hall coefficients", "Crystals in I4/mmm with 1 Ca, 2 Pd and 2 X in the primitive cell: Hall coefficients"], "doubts": ["Some of these results are doubtful; see the notes after them."], "with_the_phonons'_scattering": "Its phonons weren't calculated, so its stability is unchecked too.", "Hall_coefficient_at_295_K_for_assumed_scattering_1e-10_m3_C": {"r²SCAN": {"equal_mean_free_paths": {"field along a": 0.431, "field along c": 0.56, "mean": 0.474}, "equal_relaxation_times": {"field along a": 1.13, "field along c": -0.32, "mean": 0.649}}, "PBEsol": {"equal_mean_free_paths": {"field along a": 0.299, "field along c": 0.669, "mean": 0.423}, "equal_relaxation_times": {"field along a": 1.14, "field along c": -0.181, "mean": 0.696}}, "LAK": {"equal_mean_free_paths": {"field along a": 0.477, "field along c": 0.539, "mean": 0.497}, "equal_relaxation_times": {"field along a": 1.14, "field along c": -0.361, "mean": 0.64}}, "HSE06": {"equal_mean_free_paths": {"field along a": 0.261, "field along c": 0.824, "mean": 0.449}, "equal_relaxation_times": {"field along a": 0.936, "field along c": 0.004, "mean": 0.625}}, "r²SCAN with spin–orbit coupling": {"equal_mean_free_paths": {"field along a": 0.431, "field along c": 0.527, "mean": 0.463}, "equal_relaxation_times": {"field along a": 1.15, "field along c": -0.328, "mean": 0.659}}}, "its_mean_for_equal_paths": {"sign": "All 5 methods with a value have it positive, though they share that assumption.", "range_across_methods_1e-10_m3_C": 0.074, "as_percent_of_their_mean_size": 16.0}, "from_that_mean": {"r²SCAN": {"sign": "as of holes", "Hall_density_1e22_per_cm3": 13.2, "Hall_density_per_atom": 2.29, "Hall_mobility_for_each_nm_of_path_cm2_V_s": 0.427}, "PBEsol": {"sign": "as of holes", "Hall_density_1e22_per_cm3": 14.8, "Hall_density_per_atom": 2.57, "Hall_mobility_for_each_nm_of_path_cm2_V_s": 0.381}, "LAK": {"sign": "as of holes", "Hall_density_1e22_per_cm3": 12.5, "Hall_density_per_atom": 2.18, "Hall_mobility_for_each_nm_of_path_cm2_V_s": 0.447}, "HSE06": {"sign": "as of holes", "Hall_density_1e22_per_cm3": 13.9, "Hall_density_per_atom": 2.41, "Hall_mobility_for_each_nm_of_path_cm2_V_s": 0.402}, "r²SCAN with spin–orbit coupling": {"sign": "as of holes", "Hall_density_1e22_per_cm3": 13.5, "Hall_density_per_atom": 2.34, "Hall_mobility_for_each_nm_of_path_cm2_V_s": 0.414}}, "by_band_in_r²SCAN_for_equal_paths": {"about": "The bands near the Fermi level, upwards in energy, but for those with next to no part. Two that a screw axis sticks together on a face of the zone count as one.", "bands": [{"percent_of_the_conductivity": 1.0, "part_of_the_mean_Hall_coefficient_1e-10_m3_C": 0.368}, {"percent_of_the_conductivity": 52.8, "part_of_the_mean_Hall_coefficient_1e-10_m3_C": 1.66}, {"percent_of_the_conductivity": 30.8, "part_of_the_mean_Hall_coefficient_1e-10_m3_C": -0.994}, {"percent_of_the_conductivity": 15.4, "part_of_the_mean_Hall_coefficient_1e-10_m3_C": -0.556}]}, "magnetoresistance": {"about": "The rise of the resistivity in a field, in % and to no finer than 0.001, for equal paths. It depends only on the field times the path. A mean is over fields and currents along x, y and z. These values have no lab check.", "transverse_mean": {"r²SCAN": {"100 T nm": 1.2, "1000 T nm": 34.0}, "PBEsol": {"100 T nm": 1.3, "1000 T nm": 34.0}, "LAK": {"100 T nm": 1.2, "1000 T nm": 34.0}, "HSE06": {"100 T nm": 1.2, "1000 T nm": 35.0}, "r²SCAN with spin–orbit coupling": {"100 T nm": 1.1, "1000 T nm": 33.0}}, "longitudinal_mean": {"r²SCAN": {"100 T nm": 0.69, "1000 T nm": 19.0}, "PBEsol": {"100 T nm": 0.73, "1000 T nm": 19.0}, "LAK": {"100 T nm": 0.69, "1000 T nm": 19.0}, "HSE06": {"100 T nm": 0.69, "1000 T nm": 19.0}, "r²SCAN with spin–orbit coupling": {"100 T nm": 0.61, "1000 T nm": 18.0}}, "in_r²SCAN_at_100_T_nm": {"field along x": {"current along x": 0.6, "current along y": 0.92, "current along z": 1.3}, "field along y": {"current along x": 0.92, "current along y": 0.6, "current along z": 1.3}, "field along z": {"current along x": 1.4, "current along y": 1.4, "current along z": 0.87}}}, "Fermi_surface": {"r²SCAN": {"rho_lambda_1e-16_ohm_m2": {"along a": 10.9, "along c": 11.6, "mean": 11.1}, "mean_speed_1e5_m_s": 6.48, "ballistic_conductance_1e15_S_m2": {"(001)": 0.619, "(100)": 0.68, "(110)": 0.665, "(101)": 0.682, "(111)": 0.678}}, "PBEsol": {"rho_lambda_1e-16_ohm_m2": {"along a": 10.8, "along c": 11.8, "mean": 11.1}, "mean_speed_1e5_m_s": 6.11, "ballistic_conductance_1e15_S_m2": {"(001)": 0.613, "(100)": 0.682, "(110)": 0.668, "(101)": 0.684, "(111)": 0.681}}, "LAK": {"rho_lambda_1e-16_ohm_m2": {"along a": 11.0, "along c": 11.4, "mean": 11.1}, "mean_speed_1e5_m_s": 6.45, "ballistic_conductance_1e15_S_m2": {"(001)": 0.627, "(100)": 0.675, "(110)": 0.659, "(101)": 0.679, "(111)": 0.672}}, "HSE06": {"rho_lambda_1e-16_ohm_m2": {"along a": 11.1, "along c": 11.4, "mean": 11.2}, "mean_speed_1e5_m_s": 7.47, "ballistic_conductance_1e15_S_m2": {"(001)": 0.629, "(100)": 0.673, "(110)": 0.654, "(101)": 0.678, "(111)": 0.668}}, "r²SCAN with spin–orbit coupling": {"rho_lambda_1e-16_ohm_m2": {"along a": 10.9, "along c": 11.8, "mean": 11.2}, "mean_speed_1e5_m_s": 6.4, "ballistic_conductance_1e15_S_m2": {"(001)": 0.611, "(100)": 0.675, "(110)": 0.661, "(101)": 0.677, "(111)": 0.674}}}, "at_0_K": {"Hall_coefficient_1e-10_m3_C": {"r²SCAN": {"equal_mean_free_paths": {"field along a": 0.42, "field along c": 0.549, "mean": 0.463}, "equal_relaxation_times": {"field along a": 1.11, "field along c": -0.325, "mean": 0.633}}}, "largest_change_of_a_component_with_finer_meshes_and_sheets_in_r²SCAN": {"equal_mean_free_paths": {"1e-10_m3_C": 0.001, "percent_of_the_largest_component": 0.1}, "equal_relaxation_times": {"1e-10_m3_C": 0.003, "percent_of_the_largest_component": 0.3}}}, "copper_calculated_likewise": {"Hall_coefficient_at_295_K_1e-10_m3_C": {"with_the_phonons'_scattering": {"r²SCAN": -0.399, "PBEsol": -0.389, "RPBE": -0.477}, "equal_mean_free_paths": {"r²SCAN": -0.357, "PBEsol": -0.358, "LAK": -0.35, "HSE06": -0.375}, "equal_relaxation_times": {"r²SCAN": -0.452, "PBEsol": -0.453, "LAK": -0.444, "HSE06": -0.472}}, "transverse_magnetoresistance_at_100_T_nm_percent": {"r²SCAN": 0.027, "PBEsol": 0.027, "LAK": 0.027, "HSE06": 0.028}}, "structure_in_r²SCAN": {"conventional_cell": {"lengths_A": [4.1969, 4.1969, 9.8601], "angles_deg": [90.0, 90.0, 90.0]}, "primitive_vectors_A": [[-2.0984, 2.0984, 4.93], [2.0984, -2.0984, 4.93], [2.0984, 2.0984, -4.93]], "fractional_sites": [["Ca", 0.0, 0.0, 0.0], ["Pd", 0.75, 0.25, 0.5], ["Pd", 0.25, 0.75, 0.5], ["Si", 0.3788, 0.3788, 0.0], ["Si", 0.6212, 0.6212, 0.0]]}, "notes_on_the_results": {"doubts": ["For a field along at least one axis, the Hall coefficient's sign depends on the scattering.", "In r²SCAN its bands' parts of the mean Hall coefficient for equal paths nearly cancel, so unequal scattering could change even its sign."]}, "run_times": ["r²SCAN relaxation of the crystal, with a search for lower electronic states, in our DFT code (5 atoms): 216 s on 32 vCPUs (AMD EPYC).", "r²SCAN Fermi sheets at 295 K, with their orbits in a magnetic field, in our DFT code (5 atoms): 729 s on 16 vCPUs (Intel Xeon).", "r²SCAN Fermi sheets at 0 K, with their orbits in a magnetic field, in our DFT code, 2 runs (5 atoms): 54 to 60 s each on 16 vCPUs (AMD EPYC, AMD EPYC 9755).", "PBEsol Fermi sheets at 295 K, with their orbits in a magnetic field, in our DFT code (5 atoms): 230 s on 16 vCPUs (Intel Xeon).", "LAK Fermi sheets at 295 K, with their orbits in a magnetic field, in our DFT code (5 atoms): 199 s on 16 vCPUs (AMD EPYC).", "HSE06 Fermi sheets at 295 K, with their orbits in a magnetic field, in our DFT code (5 atoms): 186 s on 16 vCPUs (AMD EPYC).", "r²SCAN with spin–orbit coupling Fermi sheets at 295 K, with their orbits in a magnetic field, in our DFT code, in which at least one calculation stopped for want of memory: 62 s on 16 vCPUs (AMD EPYC).", "r²SCAN with spin–orbit coupling Fermi sheets at 295 K, with their orbits in a magnetic field, in our DFT code (5 atoms): 70 s on 16 vCPUs (AMD EPYC 9755).", "r²SCAN with spin–orbit coupling Fermi sheets at 295 K, for the sum over their triangles, in our DFT code (5 atoms): 95 s on 16 vCPUs (Intel Xeon)."]}